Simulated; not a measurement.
{"formula": "Ag3BO3", "space_group": "R-3c", "property": "relaxed structure and formation energy", "method": {"name": "r²SCAN", "program": "dft", "known_error": "On oxides and halides in our tests, it missed measured formation enthalpies by 0.07 eV per atom and volumes by 1% on average. Its competing phases and elements may have used any of our builds. Put on one zero, their energies agreed within 0.13 meV per atom in nine of ten, but about one magnetic run in fifty ended in another state."}, "notes": ["A learned potential took the relaxation's first steps, and DFT finished it. No distortion of lower symmetry was looked for, except any that an order of spins or orbitals brings, so the crystal may be unstable against one.", "The hull is built from a list of measured and predicted phases of these elements, in the same method. Most of those were relaxed by a learned potential and then loosely by DFT, which in a few left the potential's cell as it was.", "In our tests the cohesive energies of 22 transition metals missed by 0.4 eV per atom on average, and a compound carries its elements' errors in proportion.", "The formation energy is relative to fcc Ag, α-rhombohedral B and O₂ molecules.", "r²SCAN puts Cu's and Ag's filled d levels too high, so such a compound's gap is typically 0.8 to 1.5 eV too narrow, and can close."], "values": {"formation_energy_eV_per_atom": -1.028, "energy_above_hull_meV_per_atom": 0, "cohesive_energy_eV_per_atom": 4.36, "band_gap_eV": 1.19, "gap_is_direct": false, "least_direct_gap_eV": 1.34, "density_g_per_cm3": 6.66, "volume_Å3_per_atom": 13.62, "magnetic_order": "none", "dimensions_of_bonding": 3, "is_polar": false, "nearest_neighbours_Å": {"B–O": 1.38, "Ag–O": 2.13}, "neighbours": {"Ag": "4 O (2 at 2.13, 1 at 2.86 and 1 at 2.93 Å, the nearest two 178° apart) and 4 Ag (1 at 2.97, 2 at 3.08 and 1 at 3.19 Å) [1 more O at 3.30 Å]", "B": "3 O at 1.38 Å", "O": "1 B at 1.38 Å and 4 Ag (2 at 2.13, 1 at 2.86 and 1 at 2.93 Å)"}, "shortest_distances_of_other_pairs_Å": {"Ag–B": 3.05}, "lowest_mixture_of_other_formulas": [{"formula": "AgBO2", "space_group": "Pbcn", "share_of_atoms": 0.571, "formation_energy_eV_per_atom": -1.685, "structure_is_from": "the Materials Project"}, {"formula": "Ag2O", "space_group": "Pn-3m", "share_of_atoms": 0.429, "formation_energy_eV_per_atom": -0.148, "structure_is_from": "the Materials Project"}], "energy_above_that_mixture_meV_per_atom": -2}, "measured": ["Measured at an unlisted temperature: a = 9.878 Å and c = 13.512 Å (Jansen and Brachtel, Zeitschrift für anorganische und allgemeine Chemie, 1982; COD 1509894). The relaxed volume is 0.2% larger. In the measured cell, the relaxed fractional coordinates put every atom within 0.05 Å of its measured place.", "Measured: volume 13.59 Å³/atom (diffraction)."], "structure": {"cell": {"a": 9.93, "c": 13.399}, "sites": [["Ag", "36f", 0.0025, 0.4945, 0.1232], ["B", "12c", 0, 0, 0.1252], ["O", "36f", 0.0093, 0.143, 0.1247]], "relaxed_in": "r²SCAN", "before_relaxation": {"source": "a measured one from the Crystallography Open Database", "space_group": "R-3c", "cell": {"a": 9.878, "c": 13.512}, "sites": [["Ag", "36f", 0.0019, 0.4971, 0.1239], ["B", "12c", 0, 0, 0.1216], ["O", "36f", 0.0063, 0.1425, 0.1232]]}}, "notes_on_the_results": {"notes": ["Through its 4 O, Ag shares edges with 3 Ag, and corners with 6 Ag (Ag–O–Ag 75 to 136°) and 4 B. Through its 3 O, B shares corners with 12 Ag.", "Learned potentials relaxed some other structures of this formula and put them higher, and DFT didn't calculate them. The nearest is in space group R32, and is estimated to lie about 60 meV per atom higher.", "The relaxed crystal is itself among the listed phases, one from the Materials Project, and the Materials Project or the COD lists a sample in its space group.", "No moments survive from a start with parallel spins.", "The band gap is indirect, from the zone-boundary point k = (0, 0.5, 1) to Γ. The least direct gap lies at Γ. Here k is in the reciprocal axes of the conventional cell."]}, "run_times": {"relaxation_and_ground_state": ["r²SCAN single point, 2 runs (28 atoms): 21 s (108 k-points) and 27 s (32 k-points, spin-polarised) on 4 vCPUs (AMD EPYC).", "r²SCAN relaxation (28 atoms, 32 k-points, 6 steps): 9 s on 16 vCPUs (AMD EPYC).", "r²SCAN single point with band energies, 2 runs (28 atoms, 32 k-points): 8 s (bands at 42 k-points) and 9 s (bands at 23 k-points) on 16 vCPUs (AMD EPYC).", "Together these used 10 vCPU-minutes."]}}